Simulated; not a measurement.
{"formula": "Sr2Pd3CuGe4", "space_group": "P-4m2", "property": "orbital make-up of the electronic states", "method": {"name": "r²SCAN, with Löwdin's projections of the states", "program": "our DFT code", "known_error": "In our tests on 61 crystals, our DFT code and VASP agreed within 0.05 eV on a centre and 1 point on a share nine times in ten, but another choice of orbitals often changes a share by 10 to 60% of itself, and typically moves a centre by 0.1 eV, or by 0.3 for an early metal's d and 0.7 for a metal's p."}, "notes": ["Our DFT code projects the states on free atoms' orbitals, made orthogonal by Löwdin's method, and our own script averages over energy, so counts and shares are approximate.", "A shell's centre is the mean energy of the middle 80% of its filled states, over all its element's atoms, and its marks are the means around their 10% and 90% points. Its count includes its share of the bonds, so a formally empty shell has one too.", "Energies are from the Fermi level, and states are counted down to −12 eV, or −17 for Ge 4s and Ge 4p. A shell may have gaps between its marks, so its centre is a mean and needn't be a level. Weight in a distant band can pull a mark far out, and the centre too.", "Densities of states are of both spins, and are converged to about 5%, except beside narrow peaks and in dips. Those at the Fermi level are averaged over about 0.1 eV, so beside a steep edge they take in its tail.", "The rest of the states lies in shells that aren't named, such as most elements' outer s, or in no orbital, as between the atoms. Most metals' empty p shells aren't projected on, so their neighbours' counts and shares take in part of that weight.", "The empty d shell of Sr is projected on for the shares, and not for the counts.", "The d shell of Sr is wide enough to take in part of the neighbours' states, so its weight at the Fermi level can be too high."], "values": {"filled_shells": {"Pd 4d": {"electrons_per_atom": 9.3, "centre_eV": -3.57, "lower_mark_eV": -5.0, "upper_mark_eV": -1.9}, "Cu 3d": {"electrons_per_atom": 9.7, "centre_eV": -3.18, "lower_mark_eV": -4.1, "upper_mark_eV": -2.4}, "Ge 4s": {"electrons_per_atom": 1.6, "centre_eV": -8.6, "lower_mark_eV": -10.3, "upper_mark_eV": -2.5}, "Ge 4p": {"electrons_per_atom": 3.1, "centre_eV": -2.93, "lower_mark_eV": -5.5, "upper_mark_eV": -0.4}}, "states_at_the_fermi_level_per_eV_per_atom": 0.44, "mean_states_per_eV_per_atom_in_ranges_from_the_fermi_level": {"−1.5 to 0 eV": 0.51, "−0.3 to 0 eV": 0.47, "0 to 0.3 eV": 0.46, "0 to 1.5 eV": 0.36}, "shares_at_the_fermi_level_percent": {"Ge 4p": 48, "Sr 4d": 19, "Pd 4d": 18, "Ge 4s": 5, "Cu 3d": 4, "the rest": 6}, "states_at_the_fermi_level_per_eV_per_atom_of_its_element": {"Sr 4d": 0.41, "Pd 4d": 0.26, "Cu 3d": 0.16, "Ge 4s": 0.05, "Ge 4p": 0.52}}, "structure": {"cell": {"a": 4.374, "c": 10.206}, "sites": [["Sr", "2g", 0, 0.5, 0.2493], ["Pd", "1a", 0, 0, 0], ["Pd", "2g", 0, 0.5, 0.628], ["Cu", "1b", 0.5, 0.5, 0], ["Ge", "1c", 0.5, 0.5, 0.5], ["Ge", "1d", 0, 0, 0.5], ["Ge", "2g", 0, 0.5, 0.8789]], "relaxed_in": "r²SCAN", "starting_structure": "a calculated one from the Alexandria database"}, "ground_state": {"method": "r²SCAN", "program": "our DFT code", "energy_above_hull_meV_per_atom": 37, "magnetic_order": "none"}, "notes_on_the_results": {"notes": ["Within 1.5 eV of the Fermi level the density of states, per eV and atom and averaged over about 0.1 eV, is highest (0.57) at −1.30 eV. Within 1.5 eV of the Fermi level it is lowest (0.25) at +1.40 eV."]}, "run_times": {"this_property": ["Our DFT code, r²SCAN single point with density of states, 2 runs (10 atoms, 256 k-points, 1,575-point k-mesh for the density of states): 35 to 42 s each on 16 vCPUs (Intel Xeon).", "Of these, the runs added for the analysis of the shells (methods run: r²SCAN) used 9.3 vCPU-minutes.", "Of these, the runs added for the analysis of the Fermi level (methods run: r²SCAN) used 11 vCPU-minutes.", "A calculation may also rest on runs that weren't added for it."]}}